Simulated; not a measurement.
{"series": "A radical breaks one of a surface atom's bonds (the etchant: I; the surface: Si(110), with one H on each top Si atom; the site: 1; the atom's end groups at first: I; the atom that the radical attacks: the reacting one; the kind of bond: one to the solid; the earlier steps' gas: HI)", "what_changes": "the number of earlier steps on that atom, and where an atom has unlike bonds the one that breaks", "about": "These values are gathered from the members' own records, and the series may have further members that aren't given here. A pair of members is compared in the methods that have both. The methods disagree on it if two put it in opposite orders, each by more than any stated margin, and it's otherwise too close to tell if one is within that margin. Signs are counted likewise. A percentage is null where the mean size is within the margin. Agreement between methods doesn't show that they're right.", "quantities": [{"quantity": "the adsorption energy, in eV", "methods_and_checks": [{"for": ["0, (*Si)(*SiH)₂SiI, bond to *Si (a back bond)"], "about": "Plane-wave PAW DFT on slabs in the DFT code, with no zero-point terms. A learned potential proposed the structures, r²SCAN+rVV10 converged them, and any other method is a single point on those. For five abstractions of H from silanes and germane by H or Br atoms in the gas, whose measured activation energies are 0.03 to 0.22 eV, r²SCAN+rVV10 and HSE06-D3(BJ) gave no barrier, and CCSD(T) on r²SCAN+rVV10's paths was 67% too low, so all missed our mark. The highest step of one atom's removal didn't predict the measured activation energies of eight whole etches of Si and SiO₂, and missed our mark. Three of those, all by halogens or their atoms, had a stage for which no path to a stable product was found, and the other five were off by 0.8 eV on average (about 80%). RPBE has no dispersion term, so can put a state that dispersion binds, as it does a large adsorbed molecule, far too high. The methods' agreement is therefore also counted without it. A value “on a cluster” is a hybrid's on the slab, corrected to the named method on a cluster that is cut from it, and so isn't independent of that hybrid's."}, {"for": ["1, (*Si)(*SiH)SiI₂, bond to *Si (a back bond)"], "about": "Plane-wave PAW DFT on slabs in the DFT code, with no zero-point terms. A learned potential proposed the structures, r²SCAN+rVV10 converged them, and any other method is a single point on those. For five abstractions of H from silanes and germane by H or Br atoms in the gas, whose measured activation energies are 0.03 to 0.22 eV, r²SCAN+rVV10 and HSE06-D3(BJ) gave no barrier, and CCSD(T) on r²SCAN+rVV10's paths was 67% too low, so all missed our mark. The highest step of one atom's removal didn't predict the measured activation energies of eight whole etches of Si and SiO₂, and missed our mark. Three of those, all by halogens or their atoms, had a stage for which no path to a stable product was found, and the other five were off by 0.8 eV on average (about 80%). RPBE has no dispersion term, so can put a state that dispersion binds, as it does a large adsorbed molecule, far too high. The methods' agreement is therefore also counted without it."}], "members": [{"member": "0, (*Si)(*SiH)₂SiI, bond to *Si (a back bond)", "note": "Its own record lists a doubt.", "r²SCAN+rVV10": -0.54, "CCSD(T) on a cluster": -0.37, "HSE06-D3(BJ)": -0.58, "rev-vdW-DF2": -0.61, "RPBE": -0.26, "ωB97M-V on a cluster": -0.4}, {"member": "1, (*Si)(*SiH)SiI₂, bond to *Si (a back bond)", "note": "Its own record lists a doubt. Earlier steps pressed their atoms into a tight place, and the value includes the relief of any strain there.", "r²SCAN+rVV10": -0.58, "HSE06-D3(BJ)": -0.62, "rev-vdW-DF2": -0.64, "RPBE": -0.23}], "agreement": {"margin": 0.03, "all methods but CCSD(T) on a cluster and RPBE and ωB97M-V on a cluster": {"on_each_member's_sign": {"agree": 2, "disagree": 0}, "on_each_pair's_order": {"agree": 0, "disagree": 0, "too_close_to_tell": 1}}, "all methods": {"on_each_member's_sign": {"agree": 2, "disagree": 0}, "on_each_pair's_order": {"agree": 0, "disagree": 0, "too_close_to_tell": 1}}, "HSE06-D3(BJ) against r²SCAN+rVV10": {"on_each_member's_sign": {"agree": 2, "disagree": 0}, "on_each_pair's_order": {"agree": 1, "disagree": 0}, "mean_difference": -0.04, "mean_absolute_difference_as_percent_of_the_mean_size": 7.1, "mean_absolute_difference_in_changes_between_members_as_percent_of_their_mean_size": 0.0}, "rev-vdW-DF2 against r²SCAN+rVV10": {"on_each_member's_sign": {"agree": 2, "disagree": 0}, "on_each_pair's_order": {"agree": 0, "disagree": 0, "too_close_to_tell": 1}, "mean_difference": -0.065, "mean_absolute_difference_as_percent_of_the_mean_size": 11.6, "mean_absolute_difference_in_changes_between_members_as_percent_of_their_mean_size": 25.0}, "RPBE against r²SCAN+rVV10": {"on_each_member's_sign": {"agree": 2, "disagree": 0}, "on_each_pair's_order": {"agree": 0, "disagree": 0, "too_close_to_tell": 1}, "mean_difference": 0.315, "mean_absolute_difference_as_percent_of_the_mean_size": 56.2, "mean_absolute_difference_in_changes_between_members_as_percent_of_their_mean_size": 175.0}}}, {"quantity": "the reaction energy, in eV", "methods_and_checks": [{"for": ["0, (*Si)(*SiH)₂SiI, bond to *Si (a back bond)"], "about": "Plane-wave PAW DFT on slabs in the DFT code, with no zero-point terms. A learned potential proposed the structures, r²SCAN+rVV10 converged them, and any other method is a single point on those. For five abstractions of H from silanes and germane by H or Br atoms in the gas, whose measured activation energies are 0.03 to 0.22 eV, r²SCAN+rVV10 and HSE06-D3(BJ) gave no barrier, and CCSD(T) on r²SCAN+rVV10's paths was 67% too low, so all missed our mark. The highest step of one atom's removal didn't predict the measured activation energies of eight whole etches of Si and SiO₂, and missed our mark. Three of those, all by halogens or their atoms, had a stage for which no path to a stable product was found, and the other five were off by 0.8 eV on average (about 80%). RPBE has no dispersion term, so can put a state that dispersion binds, as it does a large adsorbed molecule, far too high. The methods' agreement is therefore also counted without it. A value “on a cluster” is a hybrid's on the slab, corrected to the named method on a cluster that is cut from it, and so isn't independent of that hybrid's."}, {"for": ["1, (*Si)(*SiH)SiI₂, bond to *Si (a back bond)", "1, (*Si)(*SiH)SiI₂, bond to *SiH (a chain bond)"], "about": "Plane-wave PAW DFT on slabs in the DFT code, with no zero-point terms. A learned potential proposed the structures, r²SCAN+rVV10 converged them, and any other method is a single point on those. For five abstractions of H from silanes and germane by H or Br atoms in the gas, whose measured activation energies are 0.03 to 0.22 eV, r²SCAN+rVV10 and HSE06-D3(BJ) gave no barrier, and CCSD(T) on r²SCAN+rVV10's paths was 67% too low, so all missed our mark. The highest step of one atom's removal didn't predict the measured activation energies of eight whole etches of Si and SiO₂, and missed our mark. Three of those, all by halogens or their atoms, had a stage for which no path to a stable product was found, and the other five were off by 0.8 eV on average (about 80%). RPBE has no dispersion term, so can put a state that dispersion binds, as it does a large adsorbed molecule, far too high. The methods' agreement is therefore also counted without it."}], "members": [{"member": "0, (*Si)(*SiH)₂SiI, bond to *Si (a back bond)", "note": "Its own record lists a doubt.", "r²SCAN+rVV10": -0.38, "CCSD(T) on a cluster": -0.26, "HSE06-D3(BJ)": -0.46, "rev-vdW-DF2": -0.4, "RPBE": 0.04, "ωB97M-V on a cluster": -0.27}, {"member": "1, (*Si)(*SiH)SiI₂, bond to *Si (a back bond)", "note": "Its own record lists a doubt. Earlier steps pressed their atoms into a tight place, and the value includes the relief of any strain there.", "r²SCAN+rVV10": -2.36, "HSE06-D3(BJ)": -2.26, "rev-vdW-DF2": -2.23, "RPBE": -2.11}, {"member": "1, (*Si)(*SiH)SiI₂, bond to *SiH (a chain bond)", "note": "Other bonds changed too, so its value isn't this step's. Earlier steps pressed their atoms into a tight place, and the value includes the relief of any strain there."}], "agreement": {"margin": 0.03, "all methods but CCSD(T) on a cluster and RPBE and ωB97M-V on a cluster": {"on_each_member's_sign": {"agree": 2, "disagree": 0}, "on_each_pair's_order": {"agree": 1, "disagree": 0}}, "all methods": {"on_each_member's_sign": {"agree": 1, "disagree": 1}, "on_each_pair's_order": {"agree": 1, "disagree": 0}}, "HSE06-D3(BJ) against r²SCAN+rVV10": {"on_each_member's_sign": {"agree": 2, "disagree": 0}, "on_each_pair's_order": {"agree": 1, "disagree": 0}, "mean_difference": 0.01, "mean_absolute_difference_as_percent_of_the_mean_size": 6.6, "mean_absolute_difference_in_changes_between_members_as_percent_of_their_mean_size": 9.1}, "rev-vdW-DF2 against r²SCAN+rVV10": {"on_each_member's_sign": {"agree": 2, "disagree": 0}, "on_each_pair's_order": {"agree": 1, "disagree": 0}, "mean_difference": 0.055, "mean_absolute_difference_as_percent_of_the_mean_size": 5.5, "mean_absolute_difference_in_changes_between_members_as_percent_of_their_mean_size": 7.6}, "RPBE against r²SCAN+rVV10": {"on_each_member's_sign": {"agree": 1, "disagree": 1}, "on_each_pair's_order": {"agree": 1, "disagree": 0}, "mean_difference": 0.335, "mean_absolute_difference_as_percent_of_the_mean_size": 24.5, "mean_absolute_difference_in_changes_between_members_as_percent_of_their_mean_size": 8.6}}}]}